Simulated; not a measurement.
{"formula": "CdSb2", "space_group": "I4_122", "property": "effective masses", "method": {"name": "r²SCAN+rVV10 without spin–orbit coupling or phonons, as the bare bands' conductivity masses, averaged over each edge's carriers at 300 K", "program": "The DFT code and BoltzTraP2 26.3.1"}, "notes": ["A carrier's mass is the harmonic mean over directions.", "The distance to the next band is the least at one k-point, among the states within 0.1 eV of the edge.", "Spin–orbit coupling on its heavy atoms can change the masses markedly.", "Coordinates of k are in the reciprocal axes of the conventional cell."], "caution": "Some of these results are doubtful; see the notes after them.", "values": {"electron_mass_mₑ": 0.14, "electron_masses_by_direction_mₑ": {"in the ab plane": 0.21, "along c": 0.088}, "electron_density_of_states_mass_mₑ": 0.15, "effective_density_of_conduction_states_at_300_K_per_cm3": 1.5e+18, "conduction_bottom_at": "Γ", "distance_to_the_next_conduction_band_eV": 2.5, "hole_mass_mₑ": 0.31, "hole_masses_by_direction_mₑ": {"in the ab plane": 0.38, "along c": 0.23}, "hole_density_of_states_mass_mₑ": 0.32, "effective_density_of_valence_states_at_300_K_per_cm3": 4.6e+18, "valence_top_at": "zone-boundary point k = (1, 0, 0)", "distance_to_the_next_valence_band_eV": 0.2}, "structure": {"cell": {"a": 8.652, "c": 5.041}, "sites": [["Cd", "4a", 0, 0, 0], ["Sb", "8f", 0.4569, 0.25, 0.125]], "relaxed_in": "r²SCAN+rVV10", "starting_structure": "a calculated one from the Alexandria database"}, "ground_state": {"method": "r²SCAN+rVV10", "program": "dft", "energy_above_hull_meV_per_atom": 20, "magnetic_order": "none"}, "notes_on_the_results": {"notes": ["The gap of these bands, 0.18 eV, is well under HSE06's with spin–orbit coupling, 0.33, so a light band's mass is probably too light.", "The remaining notes are on the crystal's structure and ground state.", "In r²SCAN+rVV10, a gap as narrow as this crystal's is often half the real one, or less."], "on_the_method": {"known_error": "These bands' gap is far from HSE06's, which our tests don't cover, and a light band's mass can then be off by a factor of two or more."}}, "run_times": {"this_property": ["r²SCAN+rVV10 single point with band energies (6 atoms, 108 k-points, bands at 36 k-points): 17 s on 4 vCPUs (AMD EPYC).", "r²SCAN+rVV10 single point with band energies, 5 runs (6 atoms, 108 k-points): from 9 s (bands at 199 k-points) to 29 s (bands at 320 k-points) on 16 vCPUs (AMD EPYC), summing to 89 s.", "BoltzTraP2, band interpolation and Boltzmann transport (6 atoms, 4 bands, 702 irreducible k-points): 27 s on 4 vCPUs (AMD EPYC).", "Together these used 27 vCPU-minutes."]}}